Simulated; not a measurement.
{"formula": "TiCoSi", "space_group": "P-62m", "property": "plasma frequency and Fermi velocity", "method": {"name": "r²SCAN", "program": "The DFT code and BoltzTraP2 26.3.1", "known_error": "In our tests on 28 metals, its plasma frequencies missed the measured ones by 13% in the median and were mostly too high, most of all in the magnets Fe and FeSn, at 1.7 and 2.6 times the measured."}, "notes": ["BoltzTraP2 interpolated the bands from 510 irreducible k-points. The sums over the Fermi surface are at 300 K, without spin–orbit coupling. The plasma frequency is Drude's, unscreened. All electrons are taken to have one mean free path λ, which isn't calculated. Correlations that make electrons heavier are left out.", "These are the figures of the magnetic order that is given, and can change much with that order.", "The remaining notes are on the crystal's structure and ground state.", "A crystal with this formula and space group has been made, but this one began from another, predicted structure, and needn't have the same arrangement of atoms.", "r²SCAN puts the magnetic metals Cr, Fe and Co too low in energy beside many of their compounds, so one that has been made can seem unstable, most of all where that element is among its competing phases.", "r²SCAN can give a metal moments that are too large, or that the real one lacks, and can choose the wrong order."], "caution": "Some of these results are doubtful; see the notes after them.", "structure": {"cell": {"a": 6.478, "c": 3.174}, "sites": [["Ti", "3f", 0.3894, 0, 0], ["Co", "1a", 0, 0, 0], ["Co", "2d", "1/3", "2/3", 0.5], ["Si", "3g", 0.7342, 0, 0.5]], "relaxed_in": "r²SCAN", "starting_structure": "a calculated one from the Open Quantum Materials Database"}, "values": {"plasma_frequency_eV": 1.92, "rms_fermi_velocity_1e5_m_per_s": 2.46, "resistivity_times_mean_free_path_1e-16_ohm_m2": 35.2, "lowest_plasma_frequency_eV": 0.68, "highest_plasma_frequency_eV": 3.17, "resistivity_times_mean_free_path_along_best_axis_1e-16_ohm_m2": 13.2, "resistivity_times_mean_free_path_along_worst_axis_1e-16_ohm_m2": 219}, "ground_state": {"method": "r²SCAN", "program": "dft", "energy_above_hull_meV_per_atom": 115, "magnetic_order": "antiferromagnetic"}, "notes_on_the_results": {"notes": ["The plasma frequency is 0.68 eV in the ab plane and 3.17 along c, with a root mean square of 1.92. On their own k-mesh, these sums have 0.30 states per eV and atom at the Fermi level.", "The resistivity times λ is 219 × 10⁻¹⁶ Ω m² in the ab plane and 13.2 along c, with a harmonic mean of 35.2.", "Its free electrons move almost only along one direction. Such a metal often opens a gap by a Peierls distortion, which needs a larger cell or less symmetry than the relaxation allows.", "The remaining notes are on the crystal's structure and ground state.", "The crystal lies 115 meV per atom above another structure of this formula, one from the Materials Project in space group Pnma."]}, "run_times": {"this_property": ["r²SCAN single point with band energies, 5 runs (9 atoms, 1,024 k-points, spin-polarised): from 13 s (bands at 72 k-points) to 22 s (bands at 320 k-points) on 16 vCPUs (AMD EPYC), summing to 97 s.", "BoltzTraP2, band interpolation and Boltzmann transport, 3 runs (9 atoms, 8 bands): from 5 s (72 irreducible k-points) to 6 s (510 irreducible k-points) on 4 vCPUs (AMD EPYC), summing to 16 s.", "Together these used 27 vCPU-minutes."]}}